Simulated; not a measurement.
{"formula": "YAlS3", "space_group": "Pnma", "property": "lattice thermal conductivity", "of": {"temperature_K": 300}, "method": {"name": "the phonons' Boltzmann equation with three-phonon, four-phonon and isotope scattering, and wave-like tunnelling between branches, on forces from r²SCAN", "program": "The DFT code, phono3py 4.13 and FourPhonon 1.3, with our own scripts for the force constants", "known_error": "In our test of r²SCAN near 300 K on 44 crystals that are bonded in three dimensions, it lay typically 13% above single crystals' measured values and 50% above polycrystals', and one in ten was off by a factor of 2."}, "notes": ["The crystal is taken as perfectly ordered, and any mixing of its elements on one kind of site, as in a solid solution, would usually lower the conductivity, and greatly if their masses differ widely.", "The conductivity is a mean over directions, for the perfect lattice as it is at 0 K, whether or not that survives to this temperature.", "The force constants were fitted to the forces in 70 randomly displaced supercells, with Born charges found by perturbation theory with r²SCAN.", "The strongest bonds set the cubic forces' share, which says little of a loosely held atom.", "The carriers' medians are weighted by the heat that each mode carries, and that of the free path needn't be the product of the other two. These medians follow whichever modes still carry the heat, so more scattering can raise them.", "Branches are counted from the lowest at each wavevector.", "The phonons' mesh has 315 wavevectors, and a listed mode's share of the heat is that of all its equivalent wavevectors together. The modes nearest Γ also stand for the longer waves that the mesh misses, so their shares, and those of the lowest frequencies, depend on the mesh.", "Tunnelling between branches is in the conductivity, and is left out of the shares of the heat and of the medians.", "An element's sites are numbered in the order in which the structure lists them.", "Wavevectors q are in the reciprocal axes of the conventional cell.", "The remaining notes are on the crystal's structure and ground state.", "The gap in r²SCAN is typically 20 to 30% too narrow, by our tests."], "caution": "The crystal's structure or ground state is in some doubt; see the notes after the results.", "values": {"conductivity_W_per_m_K": 2.4, "conductivity_by_axis_W_per_m_K": {"a": 2.5, "b": 2.4, "c": 2.2}, "isotopically_pure_conductivity_W_per_m_K": 2.4, "conductivity_in_100_nm_grains_W_per_m_K": 2.0, "conductivity_by_axis_within_one_100_nm_grain_W_per_m_K": {"a": 2.1, "b": 2.1, "c": 1.8}, "frequency_below_which_heat_is_carried_in_100_nm_grains_cm-1": {"50%": 73, "90%": 279}, "percent_of_heat_by_the_lowest_three_branches_in_100_nm_grains": 49, "lattice_thermal_diffusivity_mm2_per_s": 1.2, "isochoric_heat_capacity_MJ_per_m3_K": 1.93, "heat_carriers": {"median_free_path_nm": 15, "median_speed_km_per_s": 2.9, "median_lifetime_ps": 4.8, "percent_of_heat_capacity_that_carries_half_the_heat": 0.84}, "frequency_below_which_heat_is_carried_cm-1": {"50%": 58, "90%": 255}, "percent_of_heat_by_frequency_cm-1": {"0 to 50": 38, "50 to 100": 29, "100 to 150": 7, "150 to 200": 9, "200 to 250": 6, "250 to 300": 5, "300 to 350": 4, "over 350": 2}, "percent_of_heat_by_branch": {"1": 17, "2": 21, "3": 21, "4": 4, "5": 2, "6": 1, "7 to 60": 33}, "modes_that_carry_the_most_heat": [{"branch": 3, "at": "q = (0, 0, 1/9)", "equivalent_wavevectors": 2, "frequency_cm-1": 36, "speed_km_per_s": 5.8, "lifetime_ps": 33, "percent_of_heat": 6.1}, {"branch": 3, "at": "q = (1/7, 1/5, 0)", "equivalent_wavevectors": 4, "frequency_cm-1": 66, "speed_km_per_s": 5.9, "lifetime_ps": 7.2, "percent_of_heat": 3.0}, {"branch": 2, "at": "q = (1/7, 0, 0)", "equivalent_wavevectors": 2, "frequency_cm-1": 29, "speed_km_per_s": 4.0, "lifetime_ps": 24, "percent_of_heat": 2.7}, {"branch": 3, "at": "q = (1/7, 0, 0)", "equivalent_wavevectors": 2, "frequency_cm-1": 46, "speed_km_per_s": 6.3, "lifetime_ps": 9.5, "percent_of_heat": 2.6}, {"branch": 1, "at": "q = (1/7, 0, 1/9)", "equivalent_wavevectors": 4, "frequency_cm-1": 30, "speed_km_per_s": 3.1, "lifetime_ps": 22, "percent_of_heat": 2.4}, {"branch": 2, "at": "q = (0, 1/5, 0)", "equivalent_wavevectors": 2, "frequency_cm-1": 30, "speed_km_per_s": 4.0, "lifetime_ps": 20, "percent_of_heat": 2.4}, {"branch": 3, "at": "q = (1/7, 0, 1/9)", "equivalent_wavevectors": 4, "frequency_cm-1": 58, "speed_km_per_s": 6.0, "lifetime_ps": 5.8, "percent_of_heat": 2.3}, {"branch": 3, "at": "q = (0, 1/5, 0)", "equivalent_wavevectors": 2, "frequency_cm-1": 44, "speed_km_per_s": 5.4, "lifetime_ps": 10, "percent_of_heat": 2.2}], "heat_capacity_weighted_anharmonic_linewidth_percent_of_frequency": 2.9, "cubic_forces_at_classical_thermal_displacements_percent_of_harmonic": 16, "four_phonon_percent_of_heat_carrying_phonons_scattering": 9, "tunnelling_percent_of_conductivity": 21}, "structure": {"cell": {"a": 6.794, "b": 9.048, "c": 6.255}, "sites": [["Y", "4c", 0.1012, 0.25, 0.4641], ["Al", "4a", 0, 0, 0], ["S", "4c", 0.4713, 0.25, 0.6239], ["S", "8d", 0.1841, 0.5578, 0.6836]], "relaxed_in": "r²SCAN", "starting_structure": "a calculated one from the Alexandria database"}, "ground_state": {"method": "r²SCAN", "program": "dft", "energy_above_hull_meV_per_atom": 46, "magnetic_order": "none"}, "notes_on_the_results": {"notes": ["The conductivity would be 9% higher without four-phonon scattering, and unchanged in the relaxation-time approximation.", "Our own correction for the longest sound waves, which phono3py's mesh samples poorly, gives 12% of the conductivity.", "The grains' walls are taken to scatter every phonon. The conductivity in grains includes 0.50 W/(m K) of tunnelling, which was calculated again with the walls' scattering added to the modes' widths. The values by axis within one grain include tunnelling.", "Tunnelling isn't calculated again for the mean values without four-phonon scattering and with one isotope of each element, but is held at 0.50 W/(m K).", "By the fitted force constants, the lowest optical mode at Γ is 62 cm⁻¹, with 54% of its kinetic energy on Y and 38% on S (36% on S2); and the lowest mode of the waves that double the cell, at q = (0, 1/2, 0), is 55 cm⁻¹, moving the atoms mostly along c, with 49% of its kinetic energy on Y, 39% on S (29% on S2 and 11% on S1) and 12% on Al. A mode can be low because its atoms are heavy, so these shares needn't show which atom is held most loosely.", "A separate calculation of its harmonic spectrum, by frozen waves, found no imaginary mode at its own wavevectors.", "The remaining notes are on the crystal's structure and ground state.", "Another structure of this formula, one from Alexandria in space group Ama2, lies 8 meV per atom below the crystal."]}, "run_times": {"this_property": ["Drawing of randomly displaced supercells: 2 s on 4 vCPUs (Intel Xeon).", "r²SCAN single point, 74 runs: from 7 s (80 atoms, 4 k-points) to 40 s (100 atoms, 2×2×2 k-mesh) on 16 vCPUs (AMD EPYC), summing to 19 min.", "r²SCAN DFPT permittivity and Born charges with their ground state (20 atoms, 36 k-points, further k-points of its own for the field's response): 12 s on 16 vCPUs (AMD EPYC).", "phono3py and FourPhonon, phonon Boltzmann transport with three-phonon scattering and randomly sampled four-phonon processes, after a fit of force constants to given forces (20 atoms, 315 three-phonon q-points): 7.0 min on 16 vCPUs (AMD EPYC).", "Together these used 6.9 vCPU-hours."]}}